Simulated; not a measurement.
{"formula": "CaO2", "space_group": "C2/c", "property": "Seebeck coefficient against doping and temperature", "of": {"carriers": "holes"}, "method": {"name": "Boltzmann equation at a constant relaxation time, on r²SCAN's bands with spin–orbit coupling", "program": "The DFT code and BoltzTraP2 26.3.1", "known_error": "In our only tests with gaps over 1 eV in r²SCAN, on three oxides and TiCoSb, whose gaps reach 2.2 eV, it fell short of all 14 measured coefficients, typically by a third."}, "notes": ["BoltzTraP2 interpolated the bands from 448 k-points that symmetry leaves distinct, and misses further points near the edges by about 1 meV.", "Each mass is that of one parabolic band with as many holes and the same conductivity or Seebeck coefficient.", "The values without an axis are for grains of all orientations side by side. In so low a symmetry the axes are the conductivity's principal ones, which are found anew at each doping and temperature.", "While one sign of carrier conducts, the coefficient depends on how the relaxation time changes with energy, and not on its length. The second set of values has scattering in proportion to the density of states, which in doped crystals missed measurements by more, nearly always falling short, and sometimes had the wrong sign.", "Doping only moves the Fermi level in the static crystal's bands, which is crude at 10²¹ per cm³. Phonon drag and polarons are left out, and whether the crystal can be so doped or so heated isn't calculated.", "The remaining notes are on the crystal's structure and ground state.", "The gap in r²SCAN is typically 20 to 30% too narrow, by our tests."], "caution": "Some of these results are doubtful; see the notes after them.", "structure": {"cell": {"a": 6.768, "b": 3.636, "c": 6.995, "beta": 118.15}, "sites": [["Ca", "4e", 0, 0.1422, 0.25], ["O", "8f", 0.2434, 0.1434, 0.0879]], "relaxed_in": "r²SCAN", "starting_structure": "a calculated one from the Open Quantum Materials Database"}, "values": {"net_doping_per_cm3": [1e+18, 1e+19, 1e+20, 1e+21], "seebeck_coefficient_microvolt_per_K": {"300 K": [561, 364, 178, 56], "600 K": [663, 465, 272, 121], "900 K": [745, 547, 353, 184]}, "seebeck_coefficient_with_scattering_by_density_of_states_microvolt_per_K": {"300 K": [507, 311, 132, 10], "600 K": [596, 398, 205, 38], "900 K": [658, 460, 264, 82]}, "seebeck_coefficient_by_axis_microvolt_per_K": {"best conducting": {"300 K": [561, 364, 178, 55], "600 K": [660, 462, 269, 115], "900 K": [736, 538, 343, 172]}, "second": {"300 K": [563, 366, 180, 65], "600 K": [670, 472, 280, 130], "900 K": [751, 553, 358, 186]}, "third": {"300 K": [559, 362, 175, 40], "600 K": [659, 461, 269, 131], "900 K": [771, 573, 380, 228]}}, "conductivity_over_relaxation_time_1e18_per_ohm_m_s": {"300 K": [0.019, 0.18, 1.8, 15], "600 K": [0.016, 0.16, 1.6, 12], "900 K": [0.012, 0.12, 1.1, 9.4]}, "conductivity_over_relaxation_time_by_axis_1e18_per_ohm_m_s": {"best conducting": {"300 K": [0.033, 0.33, 3.2, 26], "600 K": [0.028, 0.28, 2.8, 21], "900 K": [0.02, 0.2, 2.0, 16]}, "second": {"300 K": [0.014, 0.14, 1.4, 12], "600 K": [0.013, 0.13, 1.2, 10], "900 K": [0.0096, 0.096, 0.94, 8.0]}, "third": {"300 K": [0.0083, 0.083, 0.8, 5.8], "600 K": [0.0069, 0.068, 0.66, 4.9], "900 K": [0.0052, 0.052, 0.51, 4.4]}}, "fermi_level_below_the_valence_band_top_eV": {"300 K": [-0.1, -0.04, 0.03, 0.19], "600 K": [-0.27, -0.15, -0.02, 0.15], "900 K": [-0.47, -0.3, -0.11, 0.09]}, "conductivity_mass_in_electron_masses": {"300 K": [1.5, 1.5, 1.6, 1.9], "600 K": [1.8, 1.8, 1.8, 2.3], "900 K": [2.4, 2.4, 2.5, 3.0]}, "seebeck_mass_in_electron_masses": {"300 K": [1.7, 1.7, 1.7, 1.9], "600 K": [1.9, 1.9, 1.9, 2.3], "900 K": [2.3, 2.4, 2.4, 2.8]}, "highest_power_factor_over_relaxation_time_1e10_W_per_m_K2_s": {"300 K": 6.0, "600 K": 18, "900 K": 32}, "doping_at_that_power_factor_per_cm3": {"300 K": 2e+20, "600 K": 1e+21, "900 K": 1e+21}, "seebeck_coefficient_at_that_power_factor_microvolt_per_K": {"300 K": 138, "600 K": 121, "900 K": 184}, "gap_of_these_bands_eV": 3.61}, "ground_state": {"method": "r²SCAN", "program": "dft", "energy_above_hull_meV_per_atom": 0, "magnetic_order": "none"}, "notes_on_the_results": {"notes": ["The bands have a gap of 3.61 eV, against a gap of 3.61 eV without spin–orbit coupling.", "Within 0.3 eV of their top, the valence bands have maxima at the zone-boundary point k = (1, 0, 0) (one valley). Here k is in the reciprocal axes of the conventional cell. Valleys with a barrier of under 15 meV between them count as one.", "The highest power factor is sought among the dopings of 10¹⁷ to 10²¹ per cm³ that give the coefficient the carriers' own sign, and leave the Fermi level within 0.5 eV of the gap. At 600 and 900 K it is still rising at one of those limits."]}, "run_times": {"this_property": ["r²SCAN+SOC single point with band energies, 3 runs (6 atoms, 128 k-points): from 14 s (bands at 138 k-points) to 17 s (bands at 64 k-points) on 16 vCPUs (Intel Xeon), summing to 45 s.", "BoltzTraP2, band interpolation and Boltzmann transport (6 atoms, 6 bands, 448 irreducible k-points): 12 s on 4 vCPUs (AMD EPYC).", "BoltzTraP2, band interpolation and search for valleys (6 atoms, 6 bands, 448 irreducible k-points): 8 s on 4 vCPUs (AMD EPYC).", "Together these used 13 vCPU-minutes."]}}